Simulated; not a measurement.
{"series": "Core levels after a step on amorphous HfO₂ with 6.7 OH per nm²: a precursor of Zr binds at O–H and loses NMe₂ as HNMe₂", "what_changes": "the rest of the precursor", "about": "These values are gathered from the members' own records, and the series may have further members that aren't given here. A pair of members is compared in the methods that have both. The methods disagree on it if two put it in opposite orders, each by more than any stated margin, and it's otherwise too close to tell if one is within that margin. Signs are counted likewise. A percentage is null where the mean size is within the margin. Agreement between methods doesn't show that they're right.", "quantities": [{"quantity": "Zr 3d5/2 binding energy from the clean face's vacuum level, in eV", "methods_and_checks": ["Plane-wave PAW DFT in VASP 6.6.1, as the difference of total energies with and without a core hole, corrected on a surface for the hole's periodic images. Each functional takes the same structure, which r²SCAN+rVV10 in our DFT code relaxed, mostly from a learned potential's proposal. Each element's binding energies are tied to one measured line, so the functionals' agreement on their size shows little, and it's their changes between members that test them. The runs have a frozen core, and on our test molecules r²SCAN's 2p shifts of Al, Si, P and S were on average 6 to 7% larger than all-electron PySCF's, by up to 0.6 eV, and some metals' were off by as large a share or more. A small shift whose initial- and final-state parts nearly cancel can be off by a larger one. A member with unlike atoms of an element gives the sort that its note names. Unless the quantity names an element, that atom can be of another element from one member to the next, as the one that binds comes first. Outside metals each face has its own zero, its vacuum level, so a change of binding energy between faces includes that of their potentials, and spectra wouldn't show it as it stands. Members can differ in their site and coverage, and their own records have the known errors."], "members": [{"member": "Zr(NMe₂)₄", "note": "3d5/2 of Zr in C6H18N3Zr, bonded to 3 N, and to 3 O of the surface; its sort is unchecked against measurements", "r²SCAN": 184.93, "HSE06": 184.93, "PBEsol": 184.58}, {"member": "ZrCp(NMe₂)₃", "note": "3d5/2 of Zr in C9H17N2Zr, bonded to 2 N and 5 C, and to 2 O of the surface; its own record has a doubt; its sort is unchecked against measurements", "r²SCAN": 185.45, "HSE06": 185.43, "PBEsol": 185.13}], "agreement": {"margin": 0.1, "all methods": {"on_each_member's_sign": {"agree": 2, "disagree": 0}, "on_each_pair's_order": {"agree": 1, "disagree": 0}}, "HSE06 against r²SCAN": {"on_each_member's_sign": {"agree": 2, "disagree": 0}, "on_each_pair's_order": {"agree": 1, "disagree": 0}, "mean_difference": -0.01, "mean_absolute_difference_as_percent_of_the_mean_size": 0.0, "mean_absolute_difference_in_changes_between_members_as_percent_of_their_mean_size": 3.8}, "PBEsol against r²SCAN": {"on_each_member's_sign": {"agree": 2, "disagree": 0}, "on_each_pair's_order": {"agree": 1, "disagree": 0}, "mean_difference": -0.335, "mean_absolute_difference_as_percent_of_the_mean_size": 0.2, "mean_absolute_difference_in_changes_between_members_as_percent_of_their_mean_size": 5.8}}}, {"quantity": "N 1s binding energy from the clean face's vacuum level, in eV", "methods_and_checks": ["Plane-wave PAW DFT in VASP 6.6.1, as the difference of total energies with and without a core hole, corrected on a surface for the hole's periodic images. Each functional takes the same structure, which r²SCAN+rVV10 in our DFT code relaxed, mostly from a learned potential's proposal. Each element's binding energies are tied to one measured line, so the functionals' agreement on their size shows little, and it's their changes between members that test them. The runs have a frozen core, and on our test molecules r²SCAN's 2p shifts of Al, Si, P and S were on average 6 to 7% larger than all-electron PySCF's, by up to 0.6 eV, and some metals' were off by as large a share or more. A small shift whose initial- and final-state parts nearly cancel can be off by a larger one. A member with unlike atoms of an element gives the sort that its note names. Unless the quantity names an element, that atom can be of another element from one member to the next, as the one that binds comes first. Outside metals each face has its own zero, its vacuum level, so a change of binding energy between faces includes that of their potentials, and spectra wouldn't show it as it stands. Members can differ in their site and coverage, and their own records have the known errors."], "members": [{"member": "Zr(NMe₂)₄", "note": "1s of N in C6H18N3Zr, bonded to 2 C and Zr; its sort is unchecked against measurements", "r²SCAN": 401.83, "HSE06": 401.85, "PBEsol": 401.98}, {"member": "ZrCp(NMe₂)₃", "note": "1s of N in C9H17N2Zr, bonded to 2 C and Zr, and to Hf of the surface; its own record has a doubt; its sort is unchecked against measurements", "r²SCAN": 402.29, "HSE06": 402.39, "PBEsol": 402.43}], "agreement": {"margin": 0.1, "all methods": {"on_each_member's_sign": {"agree": 2, "disagree": 0}, "on_each_pair's_order": {"agree": 1, "disagree": 0}}, "HSE06 against r²SCAN": {"on_each_member's_sign": {"agree": 2, "disagree": 0}, "on_each_pair's_order": {"agree": 1, "disagree": 0}, "mean_difference": 0.06, "mean_absolute_difference_as_percent_of_the_mean_size": 0.0, "mean_absolute_difference_in_changes_between_members_as_percent_of_their_mean_size": 17.4}, "PBEsol against r²SCAN": {"on_each_member's_sign": {"agree": 2, "disagree": 0}, "on_each_pair's_order": {"agree": 1, "disagree": 0}, "mean_difference": 0.145, "mean_absolute_difference_as_percent_of_the_mean_size": 0.0, "mean_absolute_difference_in_changes_between_members_as_percent_of_their_mean_size": 2.2}}}, {"quantity": "C 1s binding energy from the clean face's vacuum level, in eV", "methods_and_checks": ["Plane-wave PAW DFT in VASP 6.6.1, as the difference of total energies with and without a core hole, corrected on a surface for the hole's periodic images. Each functional takes the same structure, which r²SCAN+rVV10 in our DFT code relaxed, mostly from a learned potential's proposal. Each element's binding energies are tied to one measured line, so the functionals' agreement on their size shows little, and it's their changes between members that test them. The runs have a frozen core, and on our test molecules r²SCAN's 2p shifts of Al, Si, P and S were on average 6 to 7% larger than all-electron PySCF's, by up to 0.6 eV, and some metals' were off by as large a share or more. A small shift whose initial- and final-state parts nearly cancel can be off by a larger one. A member with unlike atoms of an element gives the sort that its note names. Unless the quantity names an element, that atom can be of another element from one member to the next, as the one that binds comes first. Outside metals each face has its own zero, its vacuum level, so a change of binding energy between faces includes that of their potentials, and spectra wouldn't show it as it stands. Members can differ in their site and coverage, and their own records have the known errors."], "members": [{"member": "Zr(NMe₂)₄", "note": "1s of C in C6H18N3Zr, bonded to 3 H and N; its sort is unchecked against measurements", "r²SCAN": 289.64, "HSE06": 289.67, "PBEsol": 289.58}, {"member": "ZrCp(NMe₂)₃", "note": "1s of C in C9H17N2Zr, bonded to 3 H and N; the mean of 3 at 289.67 and 1 at 290.08 in r²SCAN; its own record has a doubt; its sort is unchecked against measurements", "r²SCAN": 289.77, "HSE06": 289.81, "PBEsol": 289.69}], "agreement": {"margin": 0.1, "all methods": {"on_each_member's_sign": {"agree": 2, "disagree": 0}, "on_each_pair's_order": {"agree": 1, "disagree": 0}}, "HSE06 against r²SCAN": {"on_each_member's_sign": {"agree": 2, "disagree": 0}, "on_each_pair's_order": {"agree": 1, "disagree": 0}, "mean_difference": 0.035, "mean_absolute_difference_as_percent_of_the_mean_size": 0.0, "mean_absolute_difference_in_changes_between_members_as_percent_of_their_mean_size": 7.7}, "PBEsol against r²SCAN": {"on_each_member's_sign": {"agree": 2, "disagree": 0}, "on_each_pair's_order": {"agree": 1, "disagree": 0}, "mean_difference": -0.07, "mean_absolute_difference_as_percent_of_the_mean_size": 0.0, "mean_absolute_difference_in_changes_between_members_as_percent_of_their_mean_size": 15.4}}}, {"quantity": "shift from the substrate's own line, of a surface atom that the species has changed, in eV", "methods_and_checks": ["Plane-wave PAW DFT in VASP 6.6.1, as the difference of total energies with and without a core hole, corrected on a surface for the hole's periodic images. Each functional takes the same structure, which r²SCAN+rVV10 in our DFT code relaxed, mostly from a learned potential's proposal. Each element's binding energies are tied to one measured line, so the functionals' agreement on their size shows little, and it's their changes between members that test them. The runs have a frozen core, and on our test molecules r²SCAN's 2p shifts of Al, Si, P and S were on average 6 to 7% larger than all-electron PySCF's, by up to 0.6 eV, and some metals' were off by as large a share or more. A small shift whose initial- and final-state parts nearly cancel can be off by a larger one. A member with unlike atoms of an element gives the sort that its note names. Unless the quantity names an element, that atom can be of another element from one member to the next, as the one that binds comes first. Outside metals each face has its own zero, its vacuum level, so a change of binding energy between faces includes that of their potentials, and spectra wouldn't show it as it stands. Members can differ in their site and coverage, and their own records have the known errors."], "members": [{"member": "Zr(NMe₂)₄", "note": "1s of surface O bonded to 2 Hf, and to Zr of the species; its sort is unchecked against measurements", "r²SCAN": 0.05, "HSE06": 0.07, "PBEsol": 0.0}, {"member": "ZrCp(NMe₂)₃", "note": "1s of surface O bonded to Hf, and to Zr of the species; its own record has a doubt; its sort is unchecked against measurements", "r²SCAN": -0.02, "HSE06": -0.07, "PBEsol": -0.03}], "agreement": {"margin": 0.1, "all methods": {"on_each_member's_sign": {"agree": 0, "disagree": 0, "too_close_to_tell": 2}, "on_each_pair's_order": {"agree": 0, "disagree": 0, "too_close_to_tell": 1}}, "HSE06 against r²SCAN": {"on_each_member's_sign": {"agree": 0, "disagree": 0, "too_close_to_tell": 2}, "on_each_pair's_order": {"agree": 0, "disagree": 0, "too_close_to_tell": 1}, "mean_difference": -0.015, "mean_absolute_difference_as_percent_of_the_mean_size": null, "mean_absolute_difference_in_changes_between_members_as_percent_of_their_mean_size": null}, "PBEsol against r²SCAN": {"on_each_member's_sign": {"agree": 0, "disagree": 0, "too_close_to_tell": 2}, "on_each_pair's_order": {"agree": 0, "disagree": 0, "too_close_to_tell": 1}, "mean_difference": -0.03, "mean_absolute_difference_as_percent_of_the_mean_size": null, "mean_absolute_difference_in_changes_between_members_as_percent_of_their_mean_size": null}}}]}